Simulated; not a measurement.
{"material": "amorphous Al₀.₅Ta₀.₅O₁.₄₅N₀.₃₆ on GaN", "family": "amorphous insulators on GaN and silicon carbide", "design": {"channel": "GaN", "host": "Al", "guest": "Ta", "share": 0.5, "nitrogen": 0.2}, "what": "one periodic stack of amorphous Al₀.₅Ta₀.₅O₁.₄₅N₀.₃₆ and GaN(0001), with two interfaces", "formula": "Al20Ga120Ta20H18N136O65", "method": "Quenched from the melt with the learned potential PET-MAD, and partly relaxed in r²SCAN with the channel's inner planes held. The barriers use this stack's line-up, HSE06 edges for the channel, and dielectric-dependent PBE0 edges for the vibrating glass. The channel is two mirrored halves, whose backs are capped with hydrogen and face each other across a gap.", "check_against_measurements": {"summary": "Barriers for holes were compared with 18 photoemission values from three groups, mostly of simple oxides on GaN. A change of insulator within one group's values was 0.63 eV off, against 1.03 eV for predicting no change, but among the metal oxides alone it was hardly better than predicting no change. Barriers for electrons failed the same check (1.6 eV off, no better than no change), and oxynitrides, the interface's own dipole and the other properties are unchecked.", "properties": {"barrier for holes": {"bar": "missed, with an error in a change of 0.63 eV, where 0.5 was allowed and predicting no change gives 1.03", "least_change_taken_as_resolved": "0.65 eV"}}, "failed": {"barrier for electrons": "an error in a change of 1.63 eV, against a bar of 0.50 and 1.60 for predicting no change"}}, "caveats": ["The hybrid's gaps of these glasses can miss those of real films by about 2 eV either way. Silica's is 9.9 eV against a measured 8.9 (Afanas'ev and Stesmans, 2000), and MgO's barriers on GaN are 2.3 eV for holes and 0.1 for electrons, against a measured 1.2 and 2.8 (Supardan and colleagues, 2019)."], "caution": "Some of these results are doubtful; see the notes after them.", "against_photoemission": "This very pair wasn't compared. In the check's Al₂O₃ on GaN, the insulator's conduction edge over the channel's valence edge is 0.13 eV above the median of 3 series of measurements (whose values span 0.8 eV), and the barrier for holes is within 0.1 eV of the median of 2 series of measurements (whose values span 0.8 eV). In the check's Al₀.₆₄Ti₀.₃₆O₁.₆₈ on GaN, the insulator's conduction edge over the channel's valence edge is 1.55 eV above one group's measured value, and the barrier for holes is 0.66 eV above one group's measured value. In the check's Ta₂O₅ on GaN, the insulator's conduction edge over the channel's valence edge is 0.78 eV above one group's measured value, and the barrier for holes is 0.44 eV above one group's measured value. Nitrogen moves the valence edge, and this design may miss by another amount.", "quench_ps": 13.8, "barriers_ev": {"electrons": 0.872, "holes": 0.743}, "r2scan_gap_at_one_k_point_ev": 2.26, "largest_force_left_ev_angstrom": 0.035, "structure_from_learned_potential": {"lattice_angstrom": [[9.567, 5.524, 0.0], [-9.567, 5.524, 0.0], [0.0, 0.0, 46.337]], "sites_fractional": [["Ga", 0.0011, 0.5002, 0.606], ["Ga", 0.165, 0.8354, 0.6056], ["Ga", 0.9977, 0.0018, 0.6059], ["Ga", 0.1643, 0.3288, 0.607], ["Ga", 0.3301, 0.6639, 0.6023], ["Ga", 0.3329, 0.1688, 0.6041], ["Ga", 0.4984, 0.4998, 0.6069], ["Ga", 0.6635, 0.8369, 0.6035], ["Ga", 0.4957, 0.0026, 0.6043], ["Ga", 0.6661, 0.3404, 0.6057], ["Ga", 0.8316, 0.6722, 0.6051], ["Ga", 0.8281, 0.1674, 0.6074], ["N", 0.1626, 0.6666, 0.5914], ["N", 0.3321, 0.0025, 0.5906], ["N", 0.1648, 0.1655, 0.5914], ["N", 0.3312, 0.4951, 0.5913], ["N", 0.4953, 0.8349, 0.5912], ["N", 0.5002, 0.3351, 0.5911], ["N", 0.6617, 0.6678, 0.5914], ["N", 0.8305, 0.0047, 0.591], ["N", 0.6651, 0.1711, 0.5925], ["N", 0.8365, 0.5056, 0.5923], ["N", 0.9984, 0.8357, 0.5916], ["N", 0.9974, 0.3315, 0.5927], ["Ga", 0.1653, 0.6666, 0.5493], ["Ga", 0.3331, 0.0003, 0.549], ["Ga", 0.1661, 0.1665, 0.5495], ["Ga", 0.3332, 0.498, 0.5495], ["Ga", 0.4997, 0.8338, 0.549], ["Ga", 0.5003, 0.3337, 0.5494], ["Ga", 0.6656, 0.6662, 0.5495], ["Ga", 0.8336, 0.0013, 0.5494], ["Ga", 0.6673, 0.1677, 0.5499], ["Ga", 0.8342, 0.501, 0.5498], ["Ga", 0.9999, 0.8339, 0.5497], ["Ga", 0.9998, 0.3326, 0.5501], ["N", 0.0, 0.5, 0.5356], ["N", 0.1667, 0.8333, 0.5356], ["N", 0.0, 0.0, 0.5356], ["N", 0.1667, 0.3333, 0.5356], ["N", 0.3333, 0.6667, 0.5356], ["N", 0.3333, 0.1667, 0.5356], ["N", 0.5, 0.5, 0.5356], ["N", 0.6667, 0.8333, 0.5356], ["N", 0.5, 0.0, 0.5356], ["N", 0.6667, 0.3333, 0.5356], ["N", 0.8333, 0.6667, 0.5356], ["N", 0.8333, 0.1667, 0.5356], ["Ga", 0.0, 0.5, 0.4934], ["Ga", 0.1667, 0.8333, 0.4934], ["Ga", 0.0, 0.0, 0.4934], ["Ga", 0.1667, 0.3333, 0.4934], ["Ga", 0.3333, 0.6667, 0.4934], ["Ga", 0.3333, 0.1667, 0.4934], ["Ga", 0.5, 0.5, 0.4934], ["Ga", 0.6667, 0.8333, 0.4934], ["Ga", 0.5, 0.0, 0.4934], ["Ga", 0.6667, 0.3333, 0.4934], ["Ga", 0.8333, 0.6667, 0.4934], ["Ga", 0.8333, 0.1667, 0.4934], ["N", 0.1667, 0.6667, 0.4796], ["N", 0.3333, 1.0, 0.4796], ["N", 0.1667, 0.1667, 0.4796], ["N", 0.3333, 0.5, 0.4796], ["N", 0.5, 0.8333, 0.4796], ["N", 0.5, 0.3333, 0.4796], ["N", 0.6667, 0.6667, 0.4796], ["N", 0.8333, 1.0, 0.4796], ["N", 0.6667, 0.1667, 0.4796], ["N", 0.8333, 0.5, 0.4796], ["N", 0.0, 0.8333, 0.4796], ["N", 1.0, 0.3333, 0.4796], ["Ga", 0.1667, 0.6667, 0.4374], ["Ga", 0.3333, 1.0, 0.4374], ["Ga", 0.1667, 0.1667, 0.4374], ["Ga", 0.3333, 0.5, 0.4374], ["Ga", 0.5, 0.8333, 0.4374], ["Ga", 0.5, 0.3333, 0.4374], ["Ga", 0.6667, 0.6667, 0.4374], ["Ga", 0.8333, 1.0, 0.4374], ["Ga", 0.6667, 0.1667, 0.4374], ["Ga", 0.8333, 0.5, 0.4374], ["Ga", 0.0, 0.8333, 0.4374], ["Ga", 1.0, 0.3333, 0.4374], ["N", 0.0, 0.5, 0.4235], ["N", 0.1667, 0.8333, 0.4235], ["N", 0.0, 0.0, 0.4235], ["N", 0.1667, 0.3333, 0.4235], ["N", 0.3333, 0.6667, 0.4235], ["N", 0.3333, 0.1667, 0.4235], ["N", 0.5, 0.5, 0.4235], ["N", 0.6667, 0.8333, 0.4235], ["N", 0.5, 0.0, 0.4235], ["N", 0.6667, 0.3333, 0.4235], ["N", 0.8333, 0.6667, 0.4235], ["N", 0.8333, 0.1667, 0.4235], ["Ga", 0.0, 0.5, 0.3813], ["Ga", 0.1667, 0.8333, 0.3813], ["Ga", 0.0, 0.0, 0.3813], ["Ga", 0.1667, 0.3333, 0.3813], ["Ga", 0.3333, 0.6667, 0.3813], ["Ga", 0.3333, 0.1667, 0.3813], ["Ga", 0.5, 0.5, 0.3813], ["Ga", 0.6667, 0.8333, 0.3813], ["Ga", 0.5, 0.0, 0.3813], ["Ga", 0.6667, 0.3333, 0.3813], ["Ga", 0.8333, 0.6667, 0.3813], ["Ga", 0.8333, 0.1667, 0.3813], ["N", 0.1667, 0.6667, 0.3675], ["N", 0.3333, 1.0, 0.3675], ["N", 0.1667, 0.1667, 0.3675], ["N", 0.3333, 0.5, 0.3675], ["N", 0.5, 0.8333, 0.3675], ["N", 0.5, 0.3333, 0.3675], ["N", 0.6667, 0.6667, 0.3675], ["N", 0.8333, 1.0, 0.3675], ["N", 0.6667, 0.1667, 0.3675], ["N", 0.8333, 0.5, 0.3675], ["N", 0.0, 0.8333, 0.3675], ["N", 1.0, 0.3333, 0.3675], ["H", 0.3333, 1.0, 0.3455], ["H", 0.1667, 0.1667, 0.3455], ["H", 0.3333, 0.5, 0.3455], ["H", 0.5, 0.8333, 0.3455], ["H", 0.6667, 0.6667, 0.3455], ["H", 0.6667, 0.1667, 0.3455], ["H", 0.8333, 0.5, 0.3455], ["H", 0.0, 0.8333, 0.3455], ["H", 1.0, 0.3333, 0.3455], ["Ga", 0.9957, 0.4933, 0.9987], ["Ga", 0.1643, 0.8284, 0.0031], ["Ga", 0.0032, 0.0002, 0.9994], ["Ga", 0.1691, 0.3375, 0.9987], ["Ga", 0.3338, 0.6676, 0.998], ["Ga", 0.3319, 0.163, 0.0012], ["Ga", 0.5016, 0.5025, 0.0023], ["Ga", 0.67, 0.8339, 0.9988], ["Ga", 0.5016, 0.9973, 0.9995], ["Ga", 0.6634, 0.3321, 0.9984], ["Ga", 0.8325, 0.664, 0.9987], ["Ga", 0.8327, 0.1659, 0.0013], ["N", 0.1644, 0.6599, 0.0136], ["N", 0.3343, 0.9952, 0.0142], ["N", 0.1664, 0.1684, 0.0133], ["N", 0.3358, 0.5043, 0.0139], ["N", 0.501, 0.8303, 0.0132], ["N", 0.4981, 0.331, 0.0138], ["N", 0.6712, 0.6699, 0.0142], ["N", 0.837, 0.0011, 0.0137], ["N", 0.6635, 0.1661, 0.0137], ["N", 0.8315, 0.4977, 0.0134], ["N", 0.9983, 0.8319, 0.0141], ["N", 0.9994, 0.3315, 0.014], ["Ga", 0.1665, 0.6646, 0.0558], ["Ga", 0.3342, 0.9995, 0.0563], ["Ga", 0.1661, 0.1672, 0.0556], ["Ga", 0.3334, 0.501, 0.0558], ["Ga", 0.5, 0.8323, 0.0554], ["Ga", 0.5004, 0.333, 0.056], ["Ga", 0.6682, 0.668, 0.056], ["Ga", 0.8339, 1.0, 0.0558], ["Ga", 0.666, 0.1669, 0.0558], ["Ga", 0.8333, 0.4998, 0.0554], ["Ga", 0.9988, 0.833, 0.0561], ["Ga", 0.0002, 0.3335, 0.0558], ["N", 0.0, 0.5, 0.0699], ["N", 0.1667, 0.8333, 0.0699], ["N", 0.0, 0.0, 0.0699], ["N", 0.1667, 0.3333, 0.0699], ["N", 0.3333, 0.6667, 0.0699], ["N", 0.3333, 0.1667, 0.0699], ["N", 0.5, 0.5, 0.0699], ["N", 0.6667, 0.8333, 0.0699], ["N", 0.5, 0.0, 0.0699], ["N", 0.6667, 0.3333, 0.0699], ["N", 0.8333, 0.6667, 0.0699], ["N", 0.8333, 0.1667, 0.0699], ["Ga", 0.0, 0.5, 0.1121], ["Ga", 0.1667, 0.8333, 0.1121], ["Ga", 0.0, 0.0, 0.1121], ["Ga", 0.1667, 0.3333, 0.1121], ["Ga", 0.3333, 0.6667, 0.1121], ["Ga", 0.3333, 0.1667, 0.1121], ["Ga", 0.5, 0.5, 0.1121], ["Ga", 0.6667, 0.8333, 0.1121], ["Ga", 0.5, 0.0, 0.1121], ["Ga", 0.6667, 0.3333, 0.1121], ["Ga", 0.8333, 0.6667, 0.1121], ["Ga", 0.8333, 0.1667, 0.1121], ["N", 0.1667, 0.6667, 0.1259], ["N", 0.3333, 1.0, 0.1259], ["N", 0.1667, 0.1667, 0.1259], ["N", 0.3333, 0.5, 0.1259], ["N", 0.5, 0.8333, 0.1259], ["N", 0.5, 0.3333, 0.1259], ["N", 0.6667, 0.6667, 0.1259], ["N", 0.8333, 1.0, 0.1259], ["N", 0.6667, 0.1667, 0.1259], ["N", 0.8333, 0.5, 0.1259], ["N", 0.0, 0.8333, 0.1259], ["N", 1.0, 0.3333, 0.1259], ["Ga", 0.1667, 0.6667, 0.1681], ["Ga", 0.3333, 1.0, 0.1681], ["Ga", 0.1667, 0.1667, 0.1681], ["Ga", 0.3333, 0.5, 0.1681], ["Ga", 0.5, 0.8333, 0.1681], ["Ga", 0.5, 0.3333, 0.1681], ["Ga", 0.6667, 0.6667, 0.1681], ["Ga", 0.8333, 1.0, 0.1681], ["Ga", 0.6667, 0.1667, 0.1681], ["Ga", 0.8333, 0.5, 0.1681], ["Ga", 0.0, 0.8333, 0.1681], ["Ga", 1.0, 0.3333, 0.1681], ["N", 0.0, 0.5, 0.182], ["N", 0.1667, 0.8333, 0.182], ["N", 0.0, 0.0, 0.182], ["N", 0.1667, 0.3333, 0.182], ["N", 0.3333, 0.6667, 0.182], ["N", 0.3333, 0.1667, 0.182], ["N", 0.5, 0.5, 0.182], ["N", 0.6667, 0.8333, 0.182], ["N", 0.5, 0.0, 0.182], ["N", 0.6667, 0.3333, 0.182], ["N", 0.8333, 0.6667, 0.182], ["N", 0.8333, 0.1667, 0.182], ["Ga", 0.0, 0.5, 0.2242], ["Ga", 0.1667, 0.8333, 0.2242], ["Ga", 0.0, 0.0, 0.2242], ["Ga", 0.1667, 0.3333, 0.2242], ["Ga", 0.3333, 0.6667, 0.2242], ["Ga", 0.3333, 0.1667, 0.2242], ["Ga", 0.5, 0.5, 0.2242], ["Ga", 0.6667, 0.8333, 0.2242], ["Ga", 0.5, 0.0, 0.2242], ["Ga", 0.6667, 0.3333, 0.2242], ["Ga", 0.8333, 0.6667, 0.2242], ["Ga", 0.8333, 0.1667, 0.2242], ["N", 0.1667, 0.6667, 0.238], ["N", 0.3333, 1.0, 0.238], ["N", 0.1667, 0.1667, 0.238], ["N", 0.3333, 0.5, 0.238], ["N", 0.5, 0.8333, 0.238], ["N", 0.5, 0.3333, 0.238], ["N", 0.6667, 0.6667, 0.238], ["N", 0.8333, 1.0, 0.238], ["N", 0.6667, 0.1667, 0.238], ["N", 0.8333, 0.5, 0.238], ["N", 0.0, 0.8333, 0.238], ["N", 1.0, 0.3333, 0.238], ["H", 0.3333, 1.0, 0.26], ["H", 0.1667, 0.1667, 0.26], ["H", 0.3333, 0.5, 0.26], ["H", 0.5, 0.8333, 0.26], ["H", 0.6667, 0.6667, 0.26], ["H", 0.6667, 0.1667, 0.26], ["H", 0.8333, 0.5, 0.26], ["H", 0.0, 0.8333, 0.26], ["H", 1.0, 0.3333, 0.26], ["O", 0.6652, 0.8625, 0.6434], ["O", 0.085, 0.7991, 0.7612], ["O", 0.3005, 0.6206, 0.6408], ["Al", 0.8312, 0.3606, 0.6639], ["N", 0.671, 0.347, 0.9567], ["N", 0.8453, 0.9871, 0.9065], ["Ta", 0.6629, 0.5252, 0.6703], ["Al", 0.6658, 0.9989, 0.9398], ["N", 0.5359, 0.8799, 0.6953], ["Ta", 0.185, 0.4944, 0.6671], ["Ta", 0.9534, 0.1412, 0.669], ["N", 0.8382, 0.6619, 0.9567], ["Al", 0.3817, 0.845, 0.9359], ["Al", 0.8269, 0.4532, 0.7325], ["N", 0.9874, 0.4795, 0.9564], ["O", 0.6212, 0.7825, 0.8014], ["O", 0.485, 0.4091, 0.9112], ["Al", 0.2267, 0.6756, 0.8343], ["Ta", 0.3272, 0.1514, 0.7318], ["Ta", 0.748, 0.9482, 0.7844], ["N", 0.9599, 0.0036, 0.6453], ["O", 0.1994, 0.6449, 0.7982], ["O", 0.3393, 0.168, 0.6448], ["Al", 0.9658, 0.695, 0.8451], ["O", 0.9955, 0.4856, 0.7422], ["Al", 0.3294, 0.3163, 0.6635], ["O", 0.1633, 0.0833, 0.7524], ["N", 0.659, 0.9762, 0.7495], ["O", 0.556, 0.4489, 0.7032], ["O", 0.7751, 0.5838, 0.8586], ["O", 0.7037, 0.3849, 0.6452], ["Ta", 0.2322, 0.3769, 0.8352], ["O", 0.5114, 0.972, 0.9598], ["Al", 0.7509, 0.7158, 0.8733], ["O", 0.2179, 0.648, 0.6936], ["O", 0.4217, 0.3252, 0.7485], ["O", 0.6764, 0.0202, 0.8613], ["O", 0.7352, 0.2805, 0.7474], ["O", 0.8083, 0.5829, 0.7506], ["O", 0.0285, 0.3247, 0.6963], ["O", 0.7304, 0.2954, 0.8558], ["O", 0.9844, 0.5545, 0.8632], ["O", 0.5375, 0.5189, 0.9635], ["O", 0.9423, 0.3317, 0.899], ["O", 0.515, 0.8609, 0.9112], ["Ta", 0.0065, 0.6725, 0.9378], ["Ta", 0.0138, 0.0213, 0.8379], ["Al", 0.5428, 0.8514, 0.8746], ["N", 0.5022, 0.4673, 0.6472], ["O", 0.6144, 0.7411, 0.8614], ["O", 0.308, 0.1201, 0.9629], ["Ta", 0.6184, 0.1409, 0.8332], ["O", 0.9654, 0.1851, 0.7588], ["Al", 0.5091, 0.6915, 0.8294], ["O", 0.2152, 0.1589, 0.9105], ["N", 0.8319, 0.9955, 0.6952], ["O", 0.1405, 0.8005, 0.9628], ["O", 0.1745, 0.5046, 0.8508], ["O", 0.9085, 0.6937, 0.8085], ["O", 0.7109, 0.1436, 0.914], ["O", 0.331, 0.9386, 0.7959], ["Al", 0.3035, 0.343, 0.9033], ["Ta", 0.4114, 0.4763, 0.7259], ["O", 0.3045, 0.3301, 0.8647], ["O", 0.3304, 0.4717, 0.6883], ["Ta", 0.6407, 0.4942, 0.9359], ["O", 0.1587, 0.7899, 0.8428], ["N", 0.7079, 0.8679, 0.9587], ["O", 0.4429, 0.0406, 0.8494], ["O", 0.1922, 0.8616, 0.6436], ["Al", 0.3292, 0.0101, 0.6577], ["O", 0.1862, 0.3778, 0.961], ["Ta", 0.9056, 0.7477, 0.7711], ["O", 0.3045, 0.9373, 0.9202], ["Ta", 0.6121, 0.1232, 0.7668], ["N", 0.8016, 0.1705, 0.6518], ["N", 0.9953, 0.1691, 0.8553], ["O", 0.4099, 0.7623, 0.8465], ["Ta", 0.3496, 0.8267, 0.7074], ["N", 0.9397, 0.9791, 0.7984], ["O", 0.1285, 0.621, 0.9132], ["Al", 0.2843, 0.9614, 0.8302], ["O", 0.2219, 0.452, 0.9067], ["O", 0.3187, 0.9786, 0.696], ["O", 0.8063, 0.6898, 0.6444], ["O", 0.329, 0.7955, 0.7456], ["O", 0.7221, 0.6832, 0.9105], ["Ta", 0.8488, 0.1307, 0.8844], ["O", 0.3952, 0.5203, 0.8198], ["Al", 0.6263, 0.9826, 0.662], ["Ta", 0.8144, 0.3214, 0.9381], ["O", 0.8041, 0.1657, 0.9615], ["O", 0.0036, 0.4685, 0.6478], ["O", 0.5269, 0.6627, 0.7335], ["O", 0.9214, 0.842, 0.8572], ["O", 0.2931, 0.2187, 0.6973], ["O", 0.0155, 0.9789, 0.9584], ["Al", 0.1817, 0.5099, 0.9413], ["O", 0.4517, 0.0868, 0.7439], ["O", 0.8044, 0.8386, 0.7519], ["O", 0.8021, 0.4706, 0.9111], ["O", 0.4913, 0.0089, 0.6455], ["N", 0.2388, 0.4313, 0.7452], ["Ta", 0.0522, 0.3556, 0.7376], ["O", 0.8057, 0.443, 0.6945], ["O", 0.3141, 0.6801, 0.9565], ["N", 0.1608, 0.3114, 0.6487], ["O", 0.0198, 0.8288, 0.9154], ["O", 0.1654, 0.2495, 0.8044], ["N", 0.7044, 0.0787, 0.8025], ["Al", 0.0727, 0.132, 0.7767], ["Ta", 0.6796, 0.8555, 0.7199], ["Al", 0.2306, 0.7853, 0.7767], ["O", 0.5713, 0.2105, 0.8], ["Al", 0.8085, 0.4564, 0.8732], ["O", 0.1916, 0.0506, 0.8354], ["Ta", 0.841, 0.8542, 0.9358], ["Al", 0.0921, 0.4914, 0.8859], ["O", 0.7113, 0.7183, 0.6895], ["Ta", 0.195, 0.0129, 0.9331], ["Al", 0.8042, 0.843, 0.6616]]}, "structure_after_r2scan": {"lattice_angstrom": [[9.567, 5.524, 0.0], [-9.567, 5.524, 0.0], [0.0, 0.0, 46.337]], "sites_fractional": [["Ga", 0.0035, 0.4997, 0.606], ["Ga", 0.1671, 0.8352, 0.606], ["Ga", 0.0003, 0.0021, 0.606], ["Ga", 0.1664, 0.3282, 0.6072], ["Ga", 0.3323, 0.6636, 0.6025], ["Ga", 0.3349, 0.1685, 0.6044], ["Ga", 0.501, 0.4995, 0.6067], ["Ga", 0.6656, 0.8366, 0.6038], ["Ga", 0.4975, 0.0022, 0.6045], ["Ga", 0.6685, 0.3396, 0.6058], ["Ga", 0.8341, 0.6721, 0.6049], ["Ga", 0.83, 0.1663, 0.6077], ["N", 0.1648, 0.6664, 0.5917], ["N", 0.3342, 0.0024, 0.5908], ["N", 0.1676, 0.1657, 0.5914], ["N", 0.3333, 0.4952, 0.5914], ["N", 0.4974, 0.8349, 0.5915], ["N", 0.5026, 0.3344, 0.5913], ["N", 0.6642, 0.6681, 0.5915], ["N", 0.8324, 0.0043, 0.5911], ["N", 0.667, 0.1704, 0.5927], ["N", 0.8385, 0.5051, 0.5924], ["N", 0.0009, 0.8358, 0.5917], ["N", 0.999, 0.3309, 0.5929], ["Ga", 0.1655, 0.6666, 0.5495], ["Ga", 0.3333, 0.0005, 0.5492], ["Ga", 0.1665, 0.1666, 0.5496], ["Ga", 0.3333, 0.498, 0.5496], ["Ga", 0.4999, 0.8339, 0.5491], ["Ga", 0.5004, 0.3336, 0.5495], ["Ga", 0.6658, 0.6663, 0.5495], ["Ga", 0.8338, 0.0015, 0.5495], ["Ga", 0.6675, 0.1676, 0.5499], ["Ga", 0.8345, 0.501, 0.5498], ["Ga", 0.0003, 0.8341, 0.5497], ["Ga", 0.9999, 0.3324, 0.5502], ["N", 0.0, 0.5, 0.5356], ["N", 0.1667, 0.8333, 0.5356], ["N", 0.0, 0.0, 0.5356], ["N", 0.1667, 0.3333, 0.5356], ["N", 0.3333, 0.6667, 0.5356], ["N", 0.3333, 0.1667, 0.5356], ["N", 0.5, 0.5, 0.5356], ["N", 0.6667, 0.8333, 0.5356], ["N", 0.5, 0.0, 0.5356], ["N", 0.6667, 0.3333, 0.5356], ["N", 0.8333, 0.6667, 0.5356], ["N", 0.8333, 0.1667, 0.5356], ["Ga", 0.0, 0.5, 0.4934], ["Ga", 0.1667, 0.8333, 0.4934], ["Ga", 0.0, 0.0, 0.4934], ["Ga", 0.1667, 0.3333, 0.4934], ["Ga", 0.3333, 0.6667, 0.4934], ["Ga", 0.3333, 0.1667, 0.4934], ["Ga", 0.5, 0.5, 0.4934], ["Ga", 0.6667, 0.8333, 0.4934], ["Ga", 0.5, 0.0, 0.4934], ["Ga", 0.6667, 0.3333, 0.4934], ["Ga", 0.8333, 0.6667, 0.4934], ["Ga", 0.8333, 0.1667, 0.4934], ["N", 0.1667, 0.6667, 0.4796], ["N", 0.3333, 1.0, 0.4796], ["N", 0.1667, 0.1667, 0.4796], ["N", 0.3333, 0.5, 0.4796], ["N", 0.5, 0.8333, 0.4796], ["N", 0.5, 0.3333, 0.4796], ["N", 0.6667, 0.6667, 0.4796], ["N", 0.8333, 1.0, 0.4796], ["N", 0.6667, 0.1667, 0.4796], ["N", 0.8333, 0.5, 0.4796], ["N", 0.0, 0.8333, 0.4796], ["N", 1.0, 0.3333, 0.4796], ["Ga", 0.1667, 0.6667, 0.4374], ["Ga", 0.3333, 1.0, 0.4374], ["Ga", 0.1667, 0.1667, 0.4374], ["Ga", 0.3333, 0.5, 0.4374], ["Ga", 0.5, 0.8333, 0.4374], ["Ga", 0.5, 0.3333, 0.4374], ["Ga", 0.6667, 0.6667, 0.4374], ["Ga", 0.8333, 1.0, 0.4374], ["Ga", 0.6667, 0.1667, 0.4374], ["Ga", 0.8333, 0.5, 0.4374], ["Ga", 0.0, 0.8333, 0.4374], ["Ga", 1.0, 0.3333, 0.4374], ["N", 0.0, 0.5, 0.4235], ["N", 0.1667, 0.8333, 0.4235], ["N", 0.0, 0.0, 0.4235], ["N", 0.1667, 0.3333, 0.4235], ["N", 0.3333, 0.6667, 0.4235], ["N", 0.3333, 0.1667, 0.4235], ["N", 0.5, 0.5, 0.4235], ["N", 0.6667, 0.8333, 0.4235], ["N", 0.5, 0.0, 0.4235], ["N", 0.6667, 0.3333, 0.4235], ["N", 0.8333, 0.6667, 0.4235], ["N", 0.8333, 0.1667, 0.4235], ["Ga", 0.0, 0.5, 0.3813], ["Ga", 0.1667, 0.8333, 0.3813], ["Ga", 0.0, 0.0, 0.3813], ["Ga", 0.1667, 0.3333, 0.3813], ["Ga", 0.3333, 0.6667, 0.3813], ["Ga", 0.3333, 0.1667, 0.3813], ["Ga", 0.5, 0.5, 0.3813], ["Ga", 0.6667, 0.8333, 0.3813], ["Ga", 0.5, 0.0, 0.3813], ["Ga", 0.6667, 0.3333, 0.3813], ["Ga", 0.8333, 0.6667, 0.3813], ["Ga", 0.8333, 0.1667, 0.3813], ["N", 0.1667, 0.6667, 0.3675], ["N", 0.3333, 1.0, 0.3675], ["N", 0.1667, 0.1667, 0.3675], ["N", 0.3333, 0.5, 0.3675], ["N", 0.5, 0.8333, 0.3675], ["N", 0.5, 0.3333, 0.3675], ["N", 0.6667, 0.6667, 0.3675], ["N", 0.8333, 1.0, 0.3675], ["N", 0.6667, 0.1667, 0.3675], ["N", 0.8333, 0.5, 0.3675], ["N", 0.0, 0.8333, 0.3675], ["N", 1.0, 0.3333, 0.3675], ["H", 0.3333, 1.0, 0.3455], ["H", 0.1667, 0.1667, 0.3455], ["H", 0.3333, 0.5, 0.3455], ["H", 0.5, 0.8333, 0.3455], ["H", 0.6667, 0.6667, 0.3455], ["H", 0.6667, 0.1667, 0.3455], ["H", 0.8333, 0.5, 0.3455], ["H", 0.0, 0.8333, 0.3455], ["H", 1.0, 0.3333, 0.3455], ["Ga", 0.9949, 0.4939, 0.9989], ["Ga", 0.1639, 0.8286, 0.0033], ["Ga", 0.003, 0.0005, 0.9996], ["Ga", 0.1688, 0.3383, 0.9988], ["Ga", 0.3334, 0.6676, 0.9981], ["Ga", 0.3317, 0.163, 0.0015], ["Ga", 0.5016, 0.5025, 0.0026], ["Ga", 0.6699, 0.8339, 0.9989], ["Ga", 0.5018, 0.9972, 0.9995], ["Ga", 0.6634, 0.3325, 0.9988], ["Ga", 0.8324, 0.6643, 0.9988], ["Ga", 0.8328, 0.1666, 0.0014], ["N", 0.1644, 0.6605, 0.0137], ["N", 0.3344, 0.9952, 0.0141], ["N", 0.1664, 0.1689, 0.0132], ["N", 0.336, 0.5048, 0.0139], ["N", 0.501, 0.8304, 0.0132], ["N", 0.4978, 0.3309, 0.0139], ["N", 0.6711, 0.6701, 0.0143], ["N", 0.8372, 0.0017, 0.0137], ["N", 0.6635, 0.1661, 0.0138], ["N", 0.8312, 0.4981, 0.0137], ["N", 0.9983, 0.8327, 0.0142], ["N", 0.9992, 0.3321, 0.0141], ["Ga", 0.1664, 0.6646, 0.0558], ["Ga", 0.3343, 0.9994, 0.0563], ["Ga", 0.166, 0.1673, 0.0556], ["Ga", 0.3334, 0.5011, 0.0558], ["Ga", 0.4999, 0.8323, 0.0554], ["Ga", 0.5004, 0.333, 0.0561], ["Ga", 0.6683, 0.6681, 0.056], ["Ga", 0.8339, 0.0001, 0.0558], ["Ga", 0.6659, 0.1669, 0.0558], ["Ga", 0.8333, 0.4999, 0.0555], ["Ga", 0.9986, 0.833, 0.0561], ["Ga", 0.0002, 0.3336, 0.0558], ["N", 0.0, 0.5, 0.0699], ["N", 0.1667, 0.8333, 0.0699], ["N", 0.0, 0.0, 0.0699], ["N", 0.1667, 0.3333, 0.0699], ["N", 0.3333, 0.6667, 0.0699], ["N", 0.3333, 0.1667, 0.0699], ["N", 0.5, 0.5, 0.0699], ["N", 0.6667, 0.8333, 0.0699], ["N", 0.5, 0.0, 0.0699], ["N", 0.6667, 0.3333, 0.0699], ["N", 0.8333, 0.6667, 0.0699], ["N", 0.8333, 0.1667, 0.0699], ["Ga", 0.0, 0.5, 0.1121], ["Ga", 0.1667, 0.8333, 0.1121], ["Ga", 0.0, 0.0, 0.1121], ["Ga", 0.1667, 0.3333, 0.1121], ["Ga", 0.3333, 0.6667, 0.1121], ["Ga", 0.3333, 0.1667, 0.1121], ["Ga", 0.5, 0.5, 0.1121], ["Ga", 0.6667, 0.8333, 0.1121], ["Ga", 0.5, 0.0, 0.1121], ["Ga", 0.6667, 0.3333, 0.1121], ["Ga", 0.8333, 0.6667, 0.1121], ["Ga", 0.8333, 0.1667, 0.1121], ["N", 0.1667, 0.6667, 0.1259], ["N", 0.3333, 1.0, 0.1259], ["N", 0.1667, 0.1667, 0.1259], ["N", 0.3333, 0.5, 0.1259], ["N", 0.5, 0.8333, 0.1259], ["N", 0.5, 0.3333, 0.1259], ["N", 0.6667, 0.6667, 0.1259], ["N", 0.8333, 1.0, 0.1259], ["N", 0.6667, 0.1667, 0.1259], ["N", 0.8333, 0.5, 0.1259], ["N", 0.0, 0.8333, 0.1259], ["N", 1.0, 0.3333, 0.1259], ["Ga", 0.1667, 0.6667, 0.1681], ["Ga", 0.3333, 1.0, 0.1681], ["Ga", 0.1667, 0.1667, 0.1681], ["Ga", 0.3333, 0.5, 0.1681], ["Ga", 0.5, 0.8333, 0.1681], ["Ga", 0.5, 0.3333, 0.1681], ["Ga", 0.6667, 0.6667, 0.1681], ["Ga", 0.8333, 1.0, 0.1681], ["Ga", 0.6667, 0.1667, 0.1681], ["Ga", 0.8333, 0.5, 0.1681], ["Ga", 0.0, 0.8333, 0.1681], ["Ga", 1.0, 0.3333, 0.1681], ["N", 0.0, 0.5, 0.182], ["N", 0.1667, 0.8333, 0.182], ["N", 0.0, 0.0, 0.182], ["N", 0.1667, 0.3333, 0.182], ["N", 0.3333, 0.6667, 0.182], ["N", 0.3333, 0.1667, 0.182], ["N", 0.5, 0.5, 0.182], ["N", 0.6667, 0.8333, 0.182], ["N", 0.5, 0.0, 0.182], ["N", 0.6667, 0.3333, 0.182], ["N", 0.8333, 0.6667, 0.182], ["N", 0.8333, 0.1667, 0.182], ["Ga", 0.0, 0.5, 0.2242], ["Ga", 0.1667, 0.8333, 0.2242], ["Ga", 0.0, 0.0, 0.2242], ["Ga", 0.1667, 0.3333, 0.2242], ["Ga", 0.3333, 0.6667, 0.2242], ["Ga", 0.3333, 0.1667, 0.2242], ["Ga", 0.5, 0.5, 0.2242], ["Ga", 0.6667, 0.8333, 0.2242], ["Ga", 0.5, 0.0, 0.2242], ["Ga", 0.6667, 0.3333, 0.2242], ["Ga", 0.8333, 0.6667, 0.2242], ["Ga", 0.8333, 0.1667, 0.2242], ["N", 0.1667, 0.6667, 0.238], ["N", 0.3333, 1.0, 0.238], ["N", 0.1667, 0.1667, 0.238], ["N", 0.3333, 0.5, 0.238], ["N", 0.5, 0.8333, 0.238], ["N", 0.5, 0.3333, 0.238], ["N", 0.6667, 0.6667, 0.238], ["N", 0.8333, 1.0, 0.238], ["N", 0.6667, 0.1667, 0.238], ["N", 0.8333, 0.5, 0.238], ["N", 0.0, 0.8333, 0.238], ["N", 1.0, 0.3333, 0.238], ["H", 0.3333, 1.0, 0.26], ["H", 0.1667, 0.1667, 0.26], ["H", 0.3333, 0.5, 0.26], ["H", 0.5, 0.8333, 0.26], ["H", 0.6667, 0.6667, 0.26], ["H", 0.6667, 0.1667, 0.26], ["H", 0.8333, 0.5, 0.26], ["H", 0.0, 0.8333, 0.26], ["H", 1.0, 0.3333, 0.26], ["O", 0.6692, 0.8628, 0.6437], ["O", 0.085, 0.794, 0.7596], ["O", 0.3056, 0.6221, 0.6411], ["Al", 0.8371, 0.3582, 0.664], ["N", 0.6704, 0.3478, 0.9571], ["N", 0.8424, 0.9896, 0.9071], ["Ta", 0.6682, 0.525, 0.6695], ["Al", 0.6671, 0.9989, 0.9397], ["N", 0.5436, 0.8823, 0.696], ["Ta", 0.1909, 0.497, 0.6675], ["Ta", 0.9593, 0.1404, 0.6695], ["N", 0.8369, 0.6602, 0.957], ["Al", 0.3824, 0.8448, 0.9358], ["Al", 0.8424, 0.4532, 0.7326], ["N", 0.9846, 0.4796, 0.9567], ["O", 0.6245, 0.775, 0.8015], ["O", 0.4826, 0.4093, 0.9116], ["Al", 0.2268, 0.675, 0.8341], ["Ta", 0.3374, 0.1529, 0.7321], ["Ta", 0.7519, 0.9424, 0.7849], ["N", 0.9651, 0.0037, 0.6454], ["O", 0.2028, 0.6481, 0.7979], ["O", 0.342, 0.1676, 0.6453], ["Al", 0.9652, 0.6939, 0.8452], ["O", 0.0122, 0.4918, 0.7428], ["Al", 0.3337, 0.3178, 0.6639], ["O", 0.175, 0.0862, 0.7531], ["N", 0.6693, 0.9743, 0.7497], ["O", 0.5663, 0.4497, 0.7027], ["O", 0.7716, 0.5804, 0.8581], ["O", 0.709, 0.3833, 0.6454], ["Ta", 0.2285, 0.3742, 0.8358], ["O", 0.5121, 0.971, 0.9599], ["Al", 0.7472, 0.7118, 0.8729], ["O", 0.2275, 0.6473, 0.6947], ["O", 0.4331, 0.3269, 0.7487], ["O", 0.6745, 0.0182, 0.8615], ["O", 0.7576, 0.2795, 0.747], ["O", 0.8105, 0.5729, 0.7511], ["O", 0.0361, 0.3226, 0.6965], ["O", 0.7345, 0.2922, 0.8556], ["O", 0.9818, 0.5548, 0.8641], ["O", 0.5381, 0.5178, 0.9639], ["O", 0.9398, 0.3324, 0.8992], ["O", 0.5139, 0.8593, 0.9111], ["Ta", 0.005, 0.6737, 0.9378], ["Ta", 0.0141, 0.021, 0.8384], ["Al", 0.5415, 0.8497, 0.8744], ["N", 0.5066, 0.4676, 0.6471], ["O", 0.6113, 0.7388, 0.8615], ["O", 0.3054, 0.1182, 0.9633], ["Ta", 0.6202, 0.1392, 0.8326], ["O", 0.9744, 0.1859, 0.7593], ["Al", 0.5073, 0.6893, 0.8291], ["O", 0.2132, 0.1598, 0.9112], ["N", 0.8388, 0.9941, 0.6952], ["O", 0.1368, 0.8004, 0.9631], ["O", 0.1708, 0.5038, 0.8509], ["O", 0.9145, 0.692, 0.8083], ["O", 0.7076, 0.1426, 0.9142], ["O", 0.3195, 0.9407, 0.7957], ["Al", 0.3017, 0.344, 0.9038], ["Ta", 0.4178, 0.4727, 0.7254], ["O", 0.3035, 0.3309, 0.8653], ["O", 0.3367, 0.4708, 0.6879], ["Ta", 0.6395, 0.494, 0.936], ["O", 0.159, 0.7883, 0.8437], ["N", 0.7078, 0.8668, 0.9588], ["O", 0.4442, 0.0423, 0.8484], ["O", 0.1954, 0.8606, 0.6441], ["Al", 0.3327, 0.0096, 0.658], ["O", 0.1842, 0.3803, 0.9613], ["Ta", 0.9073, 0.7405, 0.7706], ["O", 0.3028, 0.9359, 0.9206], ["Ta", 0.6264, 0.1241, 0.7657], ["N", 0.8055, 0.169, 0.6522], ["N", 0.993, 0.1686, 0.8557], ["O", 0.4097, 0.7627, 0.846], ["Ta", 0.3566, 0.8293, 0.7078], ["N", 0.9436, 0.9759, 0.7984], ["O", 0.1273, 0.6194, 0.9137], ["Al", 0.2814, 0.9606, 0.8307], ["O", 0.219, 0.4513, 0.9069], ["O", 0.324, 0.98, 0.6963], ["O", 0.811, 0.6901, 0.6443], ["O", 0.3382, 0.8025, 0.7461], ["O", 0.7227, 0.6836, 0.9103], ["Ta", 0.8458, 0.1326, 0.8844], ["O", 0.391, 0.5179, 0.8204], ["Al", 0.6305, 0.9833, 0.6623], ["Ta", 0.8121, 0.3215, 0.938], ["O", 0.804, 0.1675, 0.9617], ["O", 0.0095, 0.4681, 0.648], ["O", 0.5315, 0.6607, 0.7329], ["O", 0.9175, 0.8397, 0.8572], ["O", 0.3032, 0.2257, 0.6984], ["O", 0.0135, 0.9772, 0.9585], ["Al", 0.1786, 0.511, 0.9412], ["O", 0.4682, 0.0924, 0.7433], ["O", 0.8081, 0.8322, 0.7516], ["O", 0.7944, 0.4655, 0.9107], ["O", 0.4941, 0.0083, 0.6459], ["N", 0.2472, 0.4275, 0.7449], ["Ta", 0.0598, 0.3548, 0.7379], ["O", 0.8174, 0.4391, 0.6949], ["O", 0.3125, 0.681, 0.9568], ["N", 0.1658, 0.3117, 0.6488], ["O", 0.0183, 0.8295, 0.9154], ["O", 0.1652, 0.2409, 0.806], ["N", 0.7032, 0.0674, 0.8032], ["Al", 0.0786, 0.1295, 0.777], ["Ta", 0.6856, 0.8512, 0.7198], ["Al", 0.2314, 0.7869, 0.7763], ["O", 0.5854, 0.2123, 0.7986], ["Al", 0.8049, 0.4536, 0.8728], ["O", 0.1913, 0.0496, 0.8385], ["Ta", 0.8402, 0.8559, 0.9354], ["Al", 0.09, 0.4914, 0.886], ["O", 0.7172, 0.7191, 0.6895], ["Ta", 0.1942, 0.0128, 0.9333], ["Al", 0.8099, 0.844, 0.6616]]}, "definitions": "The barrier for holes is the channel's valence edge less the insulator's, and that for electrons is the insulator's conduction edge less the channel's. By our own rule, the glass's valence edge passes over one filled level for every 20 anions, which in oxides usually puts it 0.2 to 0.7 eV under the highest, and with nitrogen can put it further. Its conduction edge passes over up to as many empty levels that are spread over fewer than ten atoms.", "notes_on_the_results": {"known_limit": "Against 12 measured cases on GaN and SiC, ten of this method's conduction edges were within about 0.8 eV, as often high as low. MgO's was about 3 eV too low, and that of an oxide of Al and Ti 1.5 eV too high. So a change in the barrier for electrons between insulators was no better than predicting none. "}, "run_times": ["r²SCAN and HSE06 on the channel's crystal (4 atoms): 11 s on 16 vCPUs (Intel Xeon).", "melt, quench and vibrations of the glass with PET-MAD, 6 runs (107 atoms): 2,196 to 2,547 s each on 4 vCPUs (AMD EPYC).", "r²SCAN relaxation of the glass in the DFT code, 6 runs (107 atoms): 166 to 390 s each on 16 vCPUs (AMD EPYC, Intel Xeon).", "levels of the glass in the DFT code, once with HSE06 and twice with dielectric-dependent PBE0, 6 runs (107 atoms): 155 to 775 s each on 16 vCPUs (AMD EPYC, Intel Xeon).", "melt and quench of the insulator on the channel with PET-MAD, 10 runs (289 atoms): 1,052 to 3,709 s each on 16 vCPUs (AMD EPYC, Intel Xeon).", "r²SCAN relaxation of the stack in the DFT code, 10 runs (379 atoms): 379 to 1,660 s each on 16 vCPUs (AMD EPYC, Intel Xeon)."]}